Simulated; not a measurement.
{"series": "CH3C(O)2CHC(CH)O*, on the clean faces of conductors", "what_changes": "the face", "about": "These values are gathered from the members' own records, and the series may have further members that aren't given here. A pair of members is compared in the methods that have both. The methods disagree on it if two put it in opposite orders, each by more than any stated margin, and it's otherwise too close to tell if one is within that margin. Signs are counted likewise. A percentage is null where the mean size is within the margin. Agreement between methods doesn't show that they're right.", "quantities": [{"quantity": "the energy of 5 CH4(g) + 3 H2O(g) → CH3C(O)2CHC(CH)O* + 10.5 H2(g), in eV", "methods_and_checks": ["Plane-wave PAW DFT. rev-vdW-DF2 made the structures and vibrations, from starts that learned potentials proposed, and r²SCAN+rVV10, optB88-vdW and RPBE are single points on those structures. optB88-vdW is close kin to rev-vdW-DF2, so their agreement shows little, and RPBE has no dispersion, so it binds large fragments too weakly. A star marks what is adsorbed. Each fragment is alone in its cell on a clean face, where a film that grows is crowded and rough. Energies are electronic, with no zero-point energy unless they say so. Against 9 binding energies of H, O and small molecules on Ru, Rh and Ir, derived from measurements, the mean absolute error was 0.33 eV (29% of the mean size) in rev-vdW-DF2, 0.49 (43%) in r²SCAN+rVV10, 0.33 (29%) in optB88-vdW and 0.29 (25%) in RPBE. In rev-vdW-DF2, all of them were too strong. RPBE's error is mostly that of NH₃ and two alkanes, which it binds too weakly or not at all. In rev-vdW-DF2, 7 differences between them of over 0.2 eV (0.61 on average) were 25% off, and 100% had the right sign. So rev-vdW-DF2 missed our pass mark (0.2 eV and 25%, with differences under 50% off and 85% right in sign). Trends between faces are barely tested. No measured case had a halogen, a precursor or a large ligand, or was on Mo or a compound."], "members": [{"member": "Ir(100)", "rev-vdW-DF2": 4.8, "r²SCAN+rVV10": 5.18, "optB88-vdW": 4.73, "RPBE": 7.67}, {"member": "Mo(110)", "rev-vdW-DF2": 2.36, "r²SCAN+rVV10": 2.81, "optB88-vdW": 2.26, "RPBE": 5.33}, {"member": "Rh(100)", "rev-vdW-DF2": 5.32, "r²SCAN+rVV10": 5.71, "optB88-vdW": 5.2, "RPBE": 8.18}, {"member": "Ru(10-11)", "rev-vdW-DF2": 4.17, "r²SCAN+rVV10": 4.59, "optB88-vdW": 4.14, "RPBE": 7.27}, {"member": "Ru(10-15)", "rev-vdW-DF2": 4.04, "r²SCAN+rVV10": 4.42, "optB88-vdW": 3.98, "RPBE": 7.14}], "agreement": {"margin": 0.05, "all methods but RPBE": {"on_each_member's_sign": {"agree": 5, "disagree": 0}, "on_each_pair's_order": {"agree": 10, "disagree": 0}}, "all methods": {"on_each_member's_sign": {"agree": 5, "disagree": 0}, "on_each_pair's_order": {"agree": 10, "disagree": 0}}, "r²SCAN+rVV10 against rev-vdW-DF2": {"on_each_member's_sign": {"agree": 5, "disagree": 0}, "on_each_pair's_order": {"agree": 10, "disagree": 0}, "mean_difference": 0.404, "mean_absolute_difference_as_percent_of_the_mean_size": 9.8, "mean_absolute_difference_in_changes_between_members_as_percent_of_their_mean_size": 2.7}, "optB88-vdW against rev-vdW-DF2": {"on_each_member's_sign": {"agree": 5, "disagree": 0}, "on_each_pair's_order": {"agree": 10, "disagree": 0}, "mean_difference": -0.076, "mean_absolute_difference_as_percent_of_the_mean_size": 1.8, "mean_absolute_difference_in_changes_between_members_as_percent_of_their_mean_size": 3.3}, "RPBE against rev-vdW-DF2": {"on_each_member's_sign": {"agree": 5, "disagree": 0}, "on_each_pair's_order": {"agree": 10, "disagree": 0}, "mean_difference": 2.98, "mean_absolute_difference_as_percent_of_the_mean_size": 72.0, "mean_absolute_difference_in_changes_between_members_as_percent_of_their_mean_size": 10.6}}}]}